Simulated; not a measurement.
{"material": "amorphous SiO₂/largely crystalline HfO₂ with an oxide layer of 50% Li and 50% Ta", "family": "dipole layers between amorphous silica and largely crystalline hafnia", "design": {"dopant": "Li", "codopant": "Ta", "share": 50}, "added_cations_1e14_per_cm2": {"Li": 3.63, "Ta": 3.63}, "method": "Learned potentials made this structure. NEP89 quenched the two films, and PET-MAD relaxed them, and then, with every mass set to 25 u, melted the middle of the stack at 5000 K, held it at 3200 K for 4.5 ps, cooled it to 1400 K in 9 ps and then to 100 K, and relaxed it. r²SCAN at 500 eV (PAW, Γ point, dipole correction) then relaxed it for up to 12 steps, towards 0.12 eV/Å. Atoms tagged 0 stayed where the potentials put them, and those tagged 2 moved as one body. The undoped stacks' and crystalline oxides' values were calculated beforehand in the DFT code, with the same PAW files. A threshold shift is the vacuum step of a blank, which is the same stack with a layer of HfO₂, less this stack's.", "check_against_measurements": "This method missed its check: for six elements, differences between mean shifts were 0.32 V off, where 0.25 was allowed and predicting no change gives 0.44. That supports a large change's direction, and not its size. The other quantities are unchecked. No measured shift was compared for Li.", "limits": "There is no silicon channel, gate metal or fixed charge, and the layer was put at the interface by hand. The potentials have no explicit long-range electrostatics. PET-MAD's energies favour large dipoles more than r²SCAN's do, so it probably exaggerates differences between layers. The slab's free faces can set its gap. The melt's height is fixed by an assumed volume for each oxide, which the added thickness mostly repeats.", "note": "This is one small glass. Its step scatters from glass to glass by 0.6 to 1.2 V, depending on the layer, so only the mean of many is a prediction. A state's shares are as the DFT code divides it among the atoms, and another division would give other shares.", "zero_of_the_shifts": "The blank only adds HfO₂ to HfO₂, which should shift nothing, yet its vacuum step lies 0.26 ± 0.05 V from that of the stack with no layer, for an unknown cause. So the zero of these shifts is unsure by about that much, and those from the blank were mostly more negative than the measured ones.", "threshold_shift_of_all_cells_V": {"mean": -0.584, "standard_error": 0.069, "cells": 128, "mean_from_the_stack_with_no_layer": -0.319}, "r2SCAN": {"vacuum_step_hafnia_less_silica_eV": -1.236, "slab_gap_eV": 3.456, "highest_filled_state_shares": {"O": 0.93, "Si": 0.03, "Hf": 0.01, "Li": 0.02, "Ta": 0.0}, "lowest_empty_state_shares": {"O": 0.37, "Si": 0.0, "Hf": 0.15, "Li": 0.0, "Ta": 0.49}, "threshold_shift_V": -0.605, "largest_force_left_eV_per_angstrom": 0.046, "dopants": {"Li": {"effective_coordination_number": 2.56, "oxygen_bond_angstrom": 1.922, "share_of_its_oxygens_on_Si": 0.5, "share_of_its_oxygens_on_Hf": 0.25}, "Ta": {"effective_coordination_number": 4.99, "oxygen_bond_angstrom": 1.937, "share_of_its_oxygens_on_Si": 0.21, "share_of_its_oxygens_on_Hf": 0.68}}, "Si_O_Si_bridges": 43, "oxygens_on_one_Si": 10, "O_O_bonds": 0}, "structure_from_the_learned_potentials": {"cell_angstrom": [10.5, 10.5, 29.0], "elements": "O Si O Si O O Si Si O Si O Si O O O O Si O O O O Si Si O O O Si O O O O O Si O O O O Si O O O O Si O O Si Si Si O O O Si O O Si O O O O O O Si Si O O O O O Si Si Si Si O Hf O O Hf O O O Hf Hf O O O Hf O Hf O Hf O O Hf O O O O Hf O O O O O Hf Hf O O Hf Hf O O Hf Hf O Hf O O Hf O O O O O O O O Hf O Hf O Hf O O O O O O Hf O O O Hf Hf Hf O O Li O Li O Li Ta O Ta O O O O O Li O O Ta Ta", "tags": "00111000011111000101011110011001010101110110101111110011011000000000001111222222211212111121222212111111212122222222212111122221112212121111211111111111111111111111", "positions_angstrom": [[10.264, 2.8, 5.632], [2.263, 7.018, 7.177], [4.419, 5.327, 12.944], [6.665, 0.126, 12.379], [2.994, 6.294, 11.12], [3.798, 2.827, 8.421], [10.419, 5.594, 7.672], [8.931, 3.667, 6.141], [3.517, 6.931, 6.174], [5.3, 6.645, 13.332], [6.04, 2.822, 9.946], [4.398, 2.598, 9.931], [7.521, 4.203, 11.689], [4.121, 8.751, 10.171], [2.628, 7.058, 8.757], [5.298, 7.05, 7.997], [6.586, 6.3, 8.59], [7.95, 9.855, 12.96], [7.691, 7.498, 8.655], [8.74, 6.459, 10.77], [1.378, 5.684, 6.993], [8.425, 9.843, 14.51], [4.334, 9.493, 14.186], [8.823, 2.545, 10.059], [0.543, 0.329, 11.227], [4.754, 1.205, 6.48], [3.985, 2.627, 6.817], [6.287, 9.983, 10.953], [10.483, 5.521, 14.546], [5.816, 10.239, 8.451], [1.142, 0.468, 6.262], [4.553, 8.058, 13.342], [9.658, 3.0, 8.702], [2.91, 10.14, 13.959], [2.437, 2.69, 6.269], [0.746, 3.052, 15.055], [10.167, 6.987, 8.448], [7.356, 5.785, 11.286], [3.664, 3.63, 10.988], [5.45, 0.017, 13.428], [7.506, 3.908, 5.355], [1.6, 8.491, 10.792], [5.045, 10.086, 9.936], [3.308, 9.922, 7.572], [7.254, 10.466, 15.459], [5.055, 7.336, 6.41], [0.55, 9.634, 10.196], [9.063, 7.496, 9.529], [6.294, 5.746, 10.06], [7.206, 1.687, 12.058], [9.569, 8.911, 10.073], [3.176, 4.901, 11.966], [1.452, 8.335, 6.668], [1.031, 9.946, 8.669], [2.878, 7.659, 10.232], [4.216, 0.988, 10.252], [5.306, 8.948, 6.186], [1.884, 4.462, 12.868], [6.68, 6.635, 12.459], [5.923, 6.235, 5.544], [10.247, 4.506, 8.854], [1.723, 9.815, 7.247], [6.281, 4.722, 6.116], [6.855, 5.044, 7.605], [4.933, 3.802, 6.188], [8.547, 2.899, 7.524], [9.44, 5.187, 6.451], [0.447, 2.175, 8.117], [0.943, 2.064, 6.548], [4.836, 10.209, 7.145], [0.49, 4.175, 13.779], [7.376, 2.788, 10.858], [2.79, 8.011, 17.766], [9.62, 6.835, 15.839], [0.907, 6.438, 23.582], [0.902, 8.88, 23.644], [9.657, 2.492, 23.221], [2.653, 6.487, 21.623], [4.402, 6.437, 23.58], [2.654, 1.24, 21.639], [2.653, 7.733, 23.212], [4.269, 4.077, 18.299], [4.347, 4.427, 16.314], [9.653, 9.212, 21.83], [4.411, 7.854, 19.62], [6.156, 2.492, 23.221], [4.528, 0.094, 19.939], [6.203, 1.465, 19.524], [4.565, 9.201, 15.791], [2.611, 6.85, 19.452], [6.15, 6.491, 21.623], [0.587, 8.02, 16.3], [0.906, 5.074, 22.105], [2.654, 3.958, 21.824], [7.905, 8.88, 23.645], [0.904, 3.636, 23.64], [7.9, 0.067, 19.989], [9.654, 7.736, 23.214], [8.079, 2.53, 19.448], [0.767, 7.874, 19.329], [7.926, 5.276, 19.824], [8.954, 7.508, 17.726], [2.571, 2.804, 18.1], [9.615, 6.645, 19.477], [4.404, 10.326, 22.121], [2.873, 0.0, 17.98], [9.657, 6.488, 21.626], [1.094, 9.298, 17.698], [7.905, 10.328, 22.124], [6.156, 3.962, 21.826], [7.905, 1.194, 23.598], [2.655, 2.49, 23.222], [0.904, 10.326, 22.122], [9.658, 3.958, 21.822], [7.908, 5.074, 22.103], [0.908, 1.193, 23.598], [4.402, 8.878, 23.642], [9.756, 1.244, 19.505], [4.405, 1.192, 23.597], [6.225, 8.088, 17.914], [4.426, 5.349, 19.931], [9.934, 5.006, 18.059], [10.41, 2.462, 17.866], [6.155, 9.216, 21.834], [7.908, 3.637, 23.636], [6.155, 1.244, 21.639], [6.153, 7.734, 23.212], [6.184, 2.854, 17.714], [7.872, 9.177, 18.389], [0.997, 0.135, 19.897], [4.404, 5.074, 22.105], [2.653, 9.213, 21.831], [6.505, 3.226, 14.933], [9.655, 1.239, 21.64], [6.132, 5.274, 17.949], [7.902, 6.44, 23.576], [0.909, 2.725, 20.079], [2.792, 1.288, 19.525], [8.722, 8.312, 14.901], [4.644, 1.405, 15.904], [4.404, 3.635, 23.638], [8.031, 4.065, 18.088], [4.443, 9.172, 17.809], [6.116, 6.732, 19.491], [9.609, 10.25, 18.048], [2.492, 5.239, 18.202], [8.077, 3.343, 13.489], [7.885, 7.871, 19.93], [10.181, 1.849, 11.832], [0.864, 5.384, 20.043], [2.85, 0.694, 15.599], [6.096, 4.839, 15.856], [8.007, 5.178, 16.276], [10.248, 1.732, 15.946], [1.029, 0.468, 16.394], [9.581, 0.498, 14.618], [9.903, 3.379, 12.923], [4.509, 2.591, 19.69], [5.859, 6.351, 14.827], [1.75, 10.227, 12.595], [6.323, 0.243, 17.873], [8.432, 2.307, 16.46], [6.386, 1.546, 16.158], [1.034, 3.924, 18.657]]}, "structure_after_r2SCAN": {"cell_angstrom": [10.5, 10.5, 29.0], "elements": "O Si O Si O O Si Si O Si O Si O O O O Si O O O O Si Si O O O Si O O O O O Si O O O O Si O O O O Si O O Si Si Si O O O Si O O Si O O O O O O Si Si O O O O O Si Si Si Si O Hf O O Hf O O O Hf Hf O O O Hf O Hf O Hf O O Hf O O O O Hf O O O O O Hf Hf O O Hf Hf O O Hf Hf O Hf O O Hf O O O O O O O O Hf O Hf O Hf O O O O O O Hf O O O Hf Hf Hf O O Li O Li O Li Ta O Ta O O O O O Li O O Ta Ta", "tags": "00111000011111000101011110011001010101110110101111110011011000000000001111222222211212111121222212111111212122222222212111122221112212121111211111111111111111111111", "positions_angstrom": [[10.264, 2.8, 5.632], [2.263, 7.018, 7.177], [4.734, 5.304, 12.901], [7.004, 0.046, 12.279], [3.281, 6.324, 11.084], [3.798, 2.827, 8.421], [10.419, 5.594, 7.672], [8.931, 3.667, 6.141], [3.517, 6.931, 6.174], [5.593, 6.619, 13.315], [6.196, 2.761, 9.85], [4.547, 2.578, 9.869], [7.652, 4.169, 11.657], [4.213, 8.768, 10.167], [2.628, 7.058, 8.757], [5.298, 7.05, 7.997], [6.586, 6.3, 8.59], [8.407, 9.874, 12.72], [7.691, 7.498, 8.655], [8.852, 6.392, 10.687], [1.378, 5.684, 6.993], [9.03, 9.842, 14.224], [4.753, 9.432, 14.178], [8.919, 2.497, 10.062], [0.736, 0.266, 11.269], [4.754, 1.205, 6.48], [3.985, 2.627, 6.817], [6.47, 9.938, 10.885], [11.023, 5.483, 14.409], [5.816, 10.239, 8.451], [1.142, 0.468, 6.262], [4.785, 7.985, 13.351], [9.658, 3.0, 8.702], [3.358, 10.159, 14.017], [2.437, 2.69, 6.269], [1.353, 2.99, 14.862], [10.167, 6.987, 8.448], [7.478, 5.742, 11.221], [3.954, 3.672, 10.909], [5.89, -0.132, 13.399], [7.506, 3.908, 5.355], [1.686, 8.423, 10.776], [5.156, 10.083, 9.957], [3.308, 9.922, 7.572], [7.907, 10.497, 15.192], [5.055, 7.336, 6.41], [0.643, 9.589, 10.221], [9.086, 7.514, 9.515], [6.353, 5.698, 10.053], [7.369, 1.65, 12.014], [9.639, 8.895, 10.104], [3.512, 4.924, 11.881], [1.452, 8.335, 6.668], [1.031, 9.946, 8.669], [2.992, 7.658, 10.208], [4.351, 0.995, 10.28], [5.306, 8.948, 6.186], [2.234, 4.409, 12.71], [6.911, 6.688, 12.368], [5.923, 6.235, 5.544], [10.247, 4.506, 8.854], [1.723, 9.815, 7.247], [6.281, 4.722, 6.116], [6.855, 5.044, 7.605], [4.933, 3.802, 6.188], [8.547, 2.899, 7.524], [9.44, 5.187, 6.451], [0.447, 2.175, 8.117], [0.943, 2.064, 6.548], [4.836, 10.209, 7.145], [0.923, 4.111, 13.655], [7.477, 2.751, 10.83], [3.551, 7.927, 17.632], [10.282, 6.875, 15.628], [1.746, 6.309, 23.384], [1.741, 8.75, 23.446], [10.496, 2.362, 23.023], [3.492, 6.358, 21.426], [5.242, 6.307, 23.383], [3.493, 1.11, 21.442], [3.492, 7.604, 23.015], [5.069, 3.941, 18.16], [5.097, 4.282, 16.185], [10.493, 9.083, 21.632], [5.194, 7.718, 19.456], [6.995, 2.362, 23.023], [5.339, -0.055, 19.697], [7.039, 1.378, 19.345], [5.197, 9.135, 15.72], [3.388, 6.728, 19.271], [6.99, 6.362, 21.425], [1.317, 7.966, 16.076], [1.745, 4.945, 21.907], [3.493, 3.828, 21.626], [8.744, 8.75, 23.448], [1.744, 3.507, 23.442], [8.717, -0.032, 19.812], [10.493, 7.606, 23.016], [8.905, 2.432, 19.254], [1.536, 7.755, 19.125], [8.722, 5.162, 19.611], [9.707, 7.409, 17.541], [3.366, 2.687, 17.915], [10.406, 6.533, 19.284], [5.243, 10.197, 21.924], [3.62, -0.067, 17.758], [10.496, 6.358, 21.429], [1.869, 9.203, 17.501], [8.745, 10.198, 21.926], [6.995, 3.833, 21.628], [8.745, 1.065, 23.4], [3.494, 2.36, 23.024], [1.743, 10.197, 21.924], [10.497, 3.828, 21.624], [8.747, 4.944, 21.905], [1.747, 1.063, 23.4], [5.242, 8.749, 23.444], [10.562, 1.14, 19.312], [5.245, 1.063, 23.399], [7.003, 8.019, 17.766], [5.255, 5.221, 19.761], [10.726, 4.908, 17.863], [11.173, 2.37, 17.668], [6.995, 9.087, 21.636], [8.747, 3.507, 23.438], [6.994, 1.114, 21.442], [6.993, 7.605, 23.015], [6.965, 2.78, 17.619], [8.656, 9.082, 18.234], [1.806, 0.016, 19.7], [5.243, 4.944, 21.907], [3.492, 9.083, 21.633], [7.187, 3.191, 14.818], [10.494, 1.109, 21.443], [6.885, 5.207, 17.754], [8.742, 6.31, 23.378], [1.721, 2.61, 19.885], [3.589, 1.176, 19.329], [9.371, 8.327, 14.651], [5.334, 1.382, 15.859], [5.243, 3.506, 23.44], [8.838, 3.966, 17.866], [5.202, 9.094, 17.736], [6.917, 6.626, 19.31], [10.388, 10.141, 17.872], [3.296, 5.127, 18.029], [8.49, 3.333, 13.375], [8.701, 7.763, 19.762], [10.429, 1.814, 11.783], [1.667, 5.261, 19.846], [3.524, 0.788, 15.615], [6.79, 4.838, 15.711], [8.714, 5.146, 16.084], [10.914, 1.624, 15.738], [1.701, 0.401, 16.22], [10.265, 0.419, 14.343], [10.262, 3.347, 12.872], [5.301, 2.449, 19.538], [6.323, 6.337, 14.742], [1.993, 10.236, 12.743], [7.161, 0.176, 17.691], [9.151, 2.234, 16.317], [7.081, 1.513, 16.017], [1.827, 3.81, 18.46]]}, "run_times": ["melt and quench of 2 cells with the learned potential PET-MAD, 64 runs (164 atoms): 1,994 to 6,087 s each on 4 vCPUs (AMD EPYC, Intel Xeon).", "r²SCAN relaxation, 128 runs (164 atoms): 133 to 857 s each on 16 vCPUs (AMD EPYC, Intel Xeon).", "HSE06 single point, 4 runs (164 atoms): 592 to 781 s each on 16 vCPUs (AMD EPYC, Intel Xeon)."]}